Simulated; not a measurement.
{"formula": "Ir2Si", "space_group": "Pnma", "property": "optical response and colour of a metal", "method": {"name": "r²SCAN", "program": "dft", "known_error": "In our tests on 21 metals, its reflectance near 633 nm missed the measured one by 4 percentage points in the median, but by 19 to 28 in copper, TiN and AuAl₂, and in an earlier test by 38 in VN."}, "notes": ["The spectrum is that of independent particles, without local fields or spin–orbit coupling. The free electrons' damping isn't calculated, but taken as 0.1 eV. The transitions between bands are smeared by 0.1 eV, and their lifetimes, which would smooth peaks and dips, are left out.", "A reflectance is a flat surface's at normal incidence, and the colour is that of its mirror reflection in daylight. They and ε are means over polarisations. The film is free-standing and has that mean ε, and the sunlight is AM1.5G. The sphere is far smaller than the wavelength, and a value for a range is a mean over photon energy.", "The lowest plasmon is taken as the first energy at which ε₁ rises through zero with an ε₂ under 2, or under 5 if that zero is sharp.", "The remaining notes are on the crystal's structure and ground state.", "A real form can lie above another if it is made at high pressure or temperature. DFT can also misrank two forms, as r²SCAN puts rutile above anatase, and hcp Co above bcc."], "caution": "The crystal's structure or ground state is in some doubt; see the notes after the results.", "structure": {"cell": {"a": 5.281, "b": 3.985, "c": 7.669}, "sites": [["Ir", "4c", 0.0232, 0.25, 0.2], ["Ir", "4c", 0.1603, 0.25, 0.574], ["Si", "4c", 0.2064, 0.25, 0.8989]], "relaxed_in": "r²SCAN", "starting_structure": "a calculated one from the Materials Project"}, "values": {"unscreened_plasma_energy_of_free_electrons_eV": 3.25, "least_unscreened_plasma_energy_over_polarisations_eV": 2.89, "polarisation_of_plasmon_and_onset": "along a", "lowest_plasmon_eV": null, "interband_onset_eV": null, "reflectance_percent": {"450 nm": 51, "550 nm": 54, "633 nm": 55, "650 nm": 55}, "permittivity_at_633_nm": {"ε1": 6.8, "ε2": 25}, "interband_ε2": {"0.5 eV": 55, "0.75 eV": 45, "1 eV": 26, "1.25 eV": 29, "1.5 eV": 30, "2 eV": 25, "3 eV": 18, "5 eV": 11}, "colour_CIELAB": {"L*": 78, "a*": 0, "b*": 3, "C*": 3}, "sunlight_absorbed_by_an_opaque_piece_percent": 44, "daylight_through_a_10_nm_film_percent": 19, "width_of_hyperbolic_range_eV": 0.0, "absorption_of_a_small_sphere_in_water_um2_per_um3": {"400 to 700 nm": 11, "700 to 1350 nm": 3.8}, "mean_interband_ε2_from_800_to_2500_nm": 36}, "ground_state": {"method": "r²SCAN", "program": "dft", "energy_above_hull_meV_per_atom": 75, "magnetic_order": "none"}, "notes_on_the_results": {"notes": ["The free electrons' plasma energy is 3.25 eV (3.5 along a, 3.3 along b and 2.9 along c). The plasmon is given for light polarised along a, where the crystal conducts best. That polarisation's ε₁ first rises through zero at 0.61 eV, but with an ε₂ of 40 that is too damped to count as a plasmon. That polarisation has no plasmon up to 24 eV.", "Up to 8 eV, the mean ε₂ of the transitions between bands has a local peak of 57 at 0.6 eV. For light polarised along a, the ε₂ of the transitions between bands is already over 1 at 0.3 eV, the lowest energy that is looked at, so no onset is given.", "At 633 nm, by axis, ε is 11 + 25i along a, 11 + 23i along b and −1.6 + 28i along c. Depending on the polarisation, it reflects 53% along a, 51% along b and 60% along c, a contrast of 8 points by the unrounded values.", "The absorption of a small sphere of it in water has no strong, clear peak between 0.5 and 5 eV, but rises to 39 μm² per μm³ by 5 eV. The sphere's plasmon needs ε₁ near −3.5 and a small ε₂.", "From 1.74 eV to 2.50 eV, ε₁ is negative for one polarisation and positive for another, and that is the widest of several such stretches. But to count as hyperbolic it has to be larger in size than ε₂ in both, and no such range is 0.05 eV wide. Within that stretch it comes nearest at 2.20 eV, where ε is 9.5 + 27i along a, 8.7 + 22i along b and −3.4 + 22i along c.", "The remaining notes are on the crystal's structure and ground state.", "Another structure of this formula, one from Alexandria in space group Fm-3m, lies 43 meV per atom below the crystal."]}, "run_times": {"this_property": ["r²SCAN single point with independent-particle optics (12 atoms, 378 k-points, 91 empty bands): 59 min on 4 vCPUs (Intel Xeon)."]}}